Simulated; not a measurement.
{"material": "amorphous In₁₄Ga₈Te₇₃Se₅", "nominal_atomic_percent": {"Ga": 8.0, "In": 14.0, "Se": 5.0, "Te": 73.0}, "how_its_cells_were_made": "A learned potential (a NEP) cooled 6 melts of about 100 atoms (starting temperature 1200 K) at 0.7 K/ps, under 0.3 GPa, and another, PET-MAD, annealed them. VASP, in r²SCAN+rVV10 without spin, then relaxed each glass's atoms and volume at 0 K. The melts were cooled under a load, which was chosen to bring six trial glasses near their measured densities. So fast a quench leaves more disorder than a real glass has, and the composition may really crystallise or unmix.", "cell": "Number 5 of 6. One cell's values scatter about the glass's.", "atoms_in_the_cell": {"Ga": 8, "In": 14, "Se": 5, "Te": 73}, "structure": {"method": "A learned potential's quench, last relaxed in r²SCAN+rVV10 by our DFT code.", "cubic_cell_side_angstrom": 15.12, "positions_angstrom": {"Ga": [[7.88, 12.79, 0.63], [7.72, 8.07, 12.12], [10.23, 9.59, 9.81], [2.34, 2.4, 9.26], [0.02, 9.58, 0.64], [12.49, 4.67, 5.43], [6.29, 2.44, 10.11], [4.51, 7.58, 14.31]], "In": [[13.49, 6.81, 2.63], [4.87, 12.42, 3.59], [10.19, 12.43, 7.45], [4.18, 5.04, 11.38], [4.26, 8.75, 10.04], [13.36, 0.76, 11.92], [3.54, 11.88, 11.2], [6.95, 9.34, 1.15], [0.51, 13.91, 9.8], [2.74, 0.61, 5.35], [6.43, 14.58, 7.11], [1.17, 12.87, 2.64], [0.7, 6.01, 14.22], [11.55, 9.39, 5.89]], "Se": [[0.67, 7.36, 1.43], [3.3, 5.49, 13.98], [4.42, 3.59, 8.99], [5.72, 11.79, 1.15], [13.25, 4.33, 3.23]], "Te": [[5.44, 5.86, 2.32], [9.92, 1.42, 5.42], [0.72, 14.64, 12.62], [10.25, 3.3, 2.79], [12.26, 6.48, 8.62], [12.2, 12.32, 9.59], [3.33, 4.53, 3.47], [9.22, 15.07, 7.83], [7.09, 6.99, 14.42], [13.75, 10.96, 2.44], [1.47, 2.2, 1.23], [2.65, 10.67, 4.11], [9.74, 3.95, 13.45], [7.43, 14.74, 14.0], [12.79, 9.28, 8.84], [12.06, 5.42, 13.76], [14.46, 6.08, 6.77], [8.01, 8.91, 3.73], [6.11, 3.21, 12.63], [14.2, 8.34, 4.98], [1.05, 2.87, 5.09], [11.29, 14.71, 13.43], [3.34, 9.33, 12.71], [9.64, 11.87, 11.09], [5.33, 1.69, 5.96], [6.48, 14.88, 10.06], [6.22, 6.83, 10.34], [13.93, 3.32, 10.92], [4.89, 7.93, 5.66], [9.04, 10.64, 14.7], [3.49, 14.71, 2.78], [11.28, 1.56, 0.37], [0.95, 11.22, 10.33], [3.91, 14.78, 11.45], [14.33, 11.85, 13.02], [4.71, 14.68, 14.32], [14.28, 3.76, 14.86], [2.72, 15.01, 8.45], [6.54, 12.14, 5.78], [7.24, 4.4, 5.05], [10.16, 7.57, 11.41], [4.2, 8.28, 1.69], [12.73, 0.46, 2.5], [14.85, 15.0, 0.81], [2.09, 11.18, 0.47], [10.56, 6.41, 6.0], [5.68, 11.14, 9.57], [14.97, 7.53, 12.04], [1.65, 5.92, 10.17], [7.64, 2.42, 2.06], [7.44, 0.1, 3.57], [9.39, 13.53, 2.56], [2.06, 8.13, 8.5], [12.77, 12.61, 0.2], [12.19, 2.44, 6.71], [11.92, 12.21, 5.34], [3.82, 2.27, 14.51], [0.2, 2.95, 7.77], [9.99, 2.44, 11.12], [15.05, 11.99, 6.63], [2.86, 6.08, 5.83], [8.98, 9.86, 7.52], [8.45, 3.6, 9.16], [2.71, 11.49, 6.78], [10.62, 9.73, 2.99], [11.18, 7.51, 1.19], [6.76, 6.3, 6.92], [13.35, 9.25, 13.82], [1.43, 2.89, 11.7], [7.27, 10.73, 12.38], [13.08, 14.94, 9.12], [9.1, 5.91, 3.45], [0.1, 14.21, 5.05]]}}, "density": {"method": "The volume that VASP's r²SCAN+rVV10 gave after the learned potential's quench.", "known_error": "It was about 4% under the measured density in 32 chalcogenide glasses and films.", "g_per_cm3": 5.7}, "thermal_conductivity": {"method": "Calculated by the harmonic theory of Allen and Feldman, in r²SCAN+rVV10 without spin, by our plane-wave PAW DFT code. That relaxed the cell's atoms again at its volume, to 0.003 eV/Å, and found its force constants by perturbation theory, at 420 eV and Γ. They were interpolated to 4×4×4 wavevectors. The long-ranged forces of the Born charges are left out in this cell, where the filled and empty levels at that k-point, which may be a defect's, lie within 0.5 eV, and the levels there are smeared by 0.05 eV. A mode's diffusivity sums its couplings to the others by the heat flux, and we gave that sum's delta function a Gaussian's standard deviation of 0.29 meV, which is four spacings of the lower half of the modes. The modes have Bose–Einstein statistics, and the structure is frozen at every temperature. Anharmonicity, the long free paths of sound waves, any electrons' heat and a film's interfaces are left out.", "known_error": "It usually reads low, and it failed its check on changes. For about 35 chalcogenide glasses and films at room temperature, it gave a median of about 0.75 of the measured value, and 0.6 to 1.15 for eight in ten. Most bulk selenides read about 0.7, as did Ge₂Sb₂Te₅, the best-measured film, while one laboratory's films and two Te-rich glasses mostly read high. It followed the changes among bulk Ge–Ga–Se glasses, but among like tellurides it did worse than assuming none. Other temperatures are unchecked, and many such glasses soften or crystallise below 600 K.", "at_300_k_w_per_m_k": 0.133, "along_x_y_and_z_at_300_k_w_per_m_k": [0.124, 0.142, 0.135], "by_temperature_w_per_m_k": {"100 K": 0.126, "150 K": 0.13, "200 K": 0.132, "250 K": 0.133, "300 K": 0.133, "400 K": 0.134, "500 K": 0.134, "600 K": 0.134}}, "run_times": ["r²SCAN+rVV10 relaxation, perturbation theory and Allen–Feldman sums in our DFT code (100 atoms): 4,423 s on 16 vCPUs (AMD EPYC)."]}